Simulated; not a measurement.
{"formula": "Y4AlSe2", "space_group": "Cmcm", "property": "Bader charges", "method": {"name": "r²SCAN+rVV10, with Bader's analysis of the density", "program": "our DFT code", "known_error": "In our tests on over 100 crystals, our DFT code's and VASP's mean charges of an element differed by 0.01 e in the median, and by about 0.3 e at most, in perchlorates, where our DFT code's match a calculation with all the electrons."}, "notes": ["Sites are numbered by element in the order of the structure's list, and are given only where an element's atoms differ by 0.05 e or more.", "A Bader charge is not an oxidation state: in a salt it's usually smaller, and in an alloy it also counts how the atoms share the space.", "Our own script averages the atoms' charges, and gives any maximum of the density on a bond between two like atoms of a non-metal or metalloid to those atoms.", "Electrons between the atoms, as in an electride, count as an atom's unless the density has a maximum there."], "values": {"mean_charges_e": {"Y": 1.4, "Al": -2.2, "Se": -1.71}, "charges_of_unlike_sites_e": {"Y1": 1.61, "Y2": 1.37, "Y3": 1.32}, "mean_basin_volumes_Å3": {"Y": 19.6, "Al": 42.3, "Se": 31.2}}, "structure": {"cell": {"a": 3.993, "b": 13.345, "c": 13.751}, "sites": [["Y", "4a", 0, 0, 0], ["Y", "4c", 0, 0.4367, 0.25], ["Y", "8f", 0, 0.2745, 0.6251], ["Al", "4c", 0, 0.1043, 0.25], ["Se", "8f", 0, 0.3622, 0.0592]], "relaxed_in": "r²SCAN+rVV10", "starting_structure": "a calculated one from the Alexandria database"}, "ground_state": {"method": "r²SCAN+rVV10", "program": "our DFT code", "energy_above_hull_meV_per_atom": 34, "magnetic_order": "none"}, "run_times": {"this_property": ["Our DFT code, r²SCAN+rVV10 single point with Bader charges (14 atoms, 240 k-points): 22 s on 16 vCPUs (AMD EPYC)."]}}